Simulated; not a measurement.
{"formula": "Zr2MoSi2", "space_group": "P4/mbm", "property": "optical response and colour of a metal", "method": {"name": "r²SCAN", "program": "dft", "known_error": "In our tests on 21 metals, its reflectance near 633 nm missed the measured one by 4 percentage points in the median, but by 19 to 28 in copper, TiN and AuAl₂, and in an earlier test by 38 in VN."}, "notes": ["The spectrum is that of independent particles, without local fields or spin–orbit coupling. The free electrons' damping isn't calculated, but taken as 0.1 eV. The transitions between bands are smeared by 0.1 eV, and their lifetimes, which would smooth peaks and dips, are left out.", "A reflectance is a flat surface's at normal incidence, and the colour is that of its mirror reflection in daylight. They and ε are means over polarisations. The film is free-standing and has that mean ε, and the sunlight is AM1.5G. The sphere is far smaller than the wavelength, and a value for a range is a mean over photon energy.", "The lowest plasmon is taken as the first energy at which ε₁ rises through zero with an ε₂ under 2, or under 5 if that zero is sharp. The strongest peak of energy loss can lie far higher. Over 8 eV ε₁ often grazes zero, so the plasmon can be many eV wide, and another zero could have counted. Its energy hasn't been tested against measurement."], "values": {"unscreened_plasma_energy_of_free_electrons_eV": 2.55, "polarisation_of_plasmon_and_onset": "none, as they are those of the mean ε", "lowest_plasmon_eV": 18.88, "interband_onset_eV": null, "reflectance_percent": {"450 nm": 49, "550 nm": 52, "633 nm": 52, "650 nm": 52}, "permittivity_at_633_nm": {"ε1": 4.8, "ε2": 22}, "interband_ε2": {"0.5 eV": 55, "0.75 eV": 39, "1 eV": 33, "1.25 eV": 35, "1.5 eV": 31, "2 eV": 22, "3 eV": 16, "5 eV": 8.7}, "colour_CIELAB": {"L*": 77, "a*": -2, "b*": 3, "C*": 4}, "sunlight_absorbed_by_an_opaque_piece_percent": 45, "daylight_through_a_10_nm_film_percent": 21, "width_of_hyperbolic_range_eV": 0.0, "absorption_of_a_small_sphere_in_water_um2_per_um3": {"400 to 700 nm": 12, "700 to 1350 nm": 4.2}, "mean_interband_ε2_from_800_to_2500_nm": 37}, "structure": {"cell": {"a": 6.714, "c": 3.796}, "sites": [["Zr", "4g", 0.175, 0.675, 0], ["Mo", "2b", 0, 0, 0.5], ["Si", "4h", 0.3726, 0.8726, 0.5]], "relaxed_in": "r²SCAN", "starting_structure": "a calculated one from the Alexandria database"}, "ground_state": {"method": "r²SCAN", "program": "dft", "energy_above_hull_meV_per_atom": 8, "magnetic_order": "none"}, "notes_on_the_results": {"notes": ["The free electrons' plasma energy is 2.55 eV (2.5 across c and 2.6 along c). The mean ε₁ first rises through zero at 0.35 eV, but with an ε₂ of 74 that is too damped to count as a plasmon. The lowest zero that is sharp, or has little loss, is the plasmon at 18.88 eV.", "Up to 8 eV, the mean ε₂ of the transitions between bands has local peaks of 11 at 5.4 eV and 11 at 6.7 eV. It is already over 1 at 0.3 eV, the lowest energy that is looked at, so no onset is given. A clear window, in which it stays under 1 just above the plasmon, is looked for only where the plasmon lies under 5 eV.", "At 633 nm, depending on the polarisation, it reflects 53% across c and 49% along c, a contrast of 4 points.", "Between 0.5 and 5 eV, a small sphere of it in water absorbs with its most prominent peak at 4.84 eV, where its cross-section for each volume is 51 μm² per μm³ and ε is −0.14 + 7.7i for the polarisation that absorbs most. The sphere's plasmon needs ε₁ near −3.5 and a small ε₂.", "From 3.18 eV to 4.85 eV, ε₁ is negative for one polarisation and positive for another, and that is the widest of several such stretches. But to count as hyperbolic it has to be larger in size than ε₂ in both, and no such range is 0.05 eV wide. Within that stretch it comes nearest at 3.64 eV, where ε is −2.6 + 14i across c and 3.3 + 16i along c."]}, "run_times": {"this_property": ["r²SCAN single point with independent-particle optics (10 atoms, 350 k-points, 81 empty bands, k·p interpolation between the k-points): 20 min on 4 vCPUs (AMD EPYC)."]}}